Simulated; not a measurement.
{"formula": "Cu2CdGeTe2Se2", "space_group": "Fmm2", "property": "point defect", "of": {"defect": "F on Te's site"}, "method": {"name": "HSE06 supercell at one k-point, with the atoms held where r²SCAN+rVV10 left them after a search in PBEsol, and corrected for its size", "program": "VASP 6.6.1, with our DFT code for the band gap and the permittivities, our DFT code for the step to the valence-band top, and pydefect 0.10.1 for the correction", "known_error": "Twenty donors' levels were 0.13 eV from measured ones on average, but the eight deeper than 0.1 eV were 0.3 off and the worst 1.2; those tests had no host whose gap r²SCAN closes. Any check of this hybrid's levels against measurement, here or in the notes, used r²SCAN's step from the supercell's highest filled level to the valence-band top. None was repeated with the hybrid's own step, which is used here. That step is calculated in our DFT code, and is taken to be the same in VASP."}, "notes": ["Charges from +1 to −1 were calculated, in a supercell of 48 atoms whose images lie 11.0 Å apart. There, at one mean-value k-point, away from Γ, VASP relaxed eleven defect structures with PBEsol, and then, with r²SCAN+rVV10, the best at each charge that the defect held. A relaxation stops, often at its first step in the second functional, once it is predicted to gain under 4 meV more in the first or 8 meV in the second, and that gain is counted. One that runs out of steps may have up to 50 meV left. The size correction (after Kumagai and Oba) uses a static permittivity of 12.8 to 13.6 by axis, from our DFT code's perturbation theory with r²SCAN. That functional gives this crystal a direct gap of only 0.06 eV, so the permittivity is a rough one, from a coarse k-mesh that avoids the points of high symmetry.", "Only the nearest neighbours are listed, so longer bonds may be left out.", "The remaining notes are on the crystal's structure and ground state.", "r²SCAN+rVV10 puts Cu's and Ag's filled d levels too high, so such a compound's gap is typically 0.6 to 1.1 eV too narrow, and can close."], "structure": {"cell": {"a": 8.407, "b": 8.452, "c": 11.439}, "sites": [["Cu", "8b", 0.25, 0.25, 0], ["Cd", "4a", 0, 0, 0.2255], ["Ge", "4a", 0, 0, 0.732], ["Te", "8c", 0, 0.2381, 0.8752], ["Se", "8d", 0.2285, 0, 0.6016]], "relaxed_in": "r²SCAN+rVV10", "starting_structure": "a calculated one from the Open Quantum Materials Database"}, "values": {"host_band_gap_eV": 0.61, "stable_charges": [1, -1], "transition_levels": [{"charges": "+1/-1", "above_valence_band_eV": 0.45, "below_conduction_band_eV": 0.16}]}, "ground_state": {"method": "r²SCAN+rVV10", "program": "our DFT code", "energy_above_hull_meV_per_atom": 30, "magnetic_order": "none"}, "notes_on_the_results": {"notes": ["VASP then ran HSE06 on three of the defect's structures and on the perfect cell, with the atoms held. Those are the states that were stable in r²SCAN or might become so, and the hybrid hasn't tested any other charge. The valence-band top is the perfect cell's highest level, moved by HSE06's own step from its k-point to the true top, and the gap of 0.6 eV is HSE06's by our DFT code. Spin–orbit coupling is left out, and may narrow that gap by up to a few tenths of an eV. The step from the perfect cell's highest filled level to the valence-band top is 0.27 eV, by two HSE06 runs in our DFT code on r²SCAN+rVV10's structures: the perfect supercell at its one k-point, and the crystal's own cell on a k-mesh. Having only one k-point shifts that level, usually downwards through the exact exchange, and counting the step from it cancels that error.", "As the Fermi level rises through the gap, the defect's charge goes from +1 to −1. (+1/−1) lies 0.45 eV above the valence-band top and 0.16 eV below the conduction-band bottom. It takes more than one electron at once (negative U), and there the charge 0 lies 0.14 eV higher by a hydrogen-like estimate.", "Counting from the valence-band top, the study from r²SCAN+rVV10's energies, in the same gap, has (+1/−1) at 0.29 eV.", "At a charge of +1, it has 1 Ge at 1.84 Å and 1 Cd at 2.47 Å, where Te had 2 Cu at 2.54 Å, 1 Ge at 2.59 Å and 1 Cd at 2.80 Å (of which 2 Cu are now 3.88 Å away), and lies 1.2 Å off the site. At a charge of −1, it has 2 Cu at 2.13 Å and 1 Cd at 2.34 Å, where Te had 2 Cu at 2.54 Å, 1 Ge at 2.59 Å and 1 Cd at 2.80 Å (of which 1 Ge is now 3.03 Å away), and lies 0.8 Å off the site, and one Cd atom has moved 0.8 Å towards the defect's site."]}, "run_times": {"this_property": ["Our DFT code, r²SCAN single point, 2 runs (8 atoms): 12 s (4×4×4 k-mesh) and 37 s (432 k-points) on 4 vCPUs (AMD EPYC).", "Our DFT code, r²SCAN single point with band energies (8 atoms, 245 k-points, bands at 183 k-points): 16 s on 16 vCPUs (AMD EPYC).", "Our DFT code, r²SCAN single point with band energies, 3 runs (8 atoms): from 17 s (5×5×5 k-mesh, bands at 4 k-points) to 25 s (245 k-points, bands at 4 k-points) on 4 vCPUs (AMD EPYC), summing to 64 s.", "Our DFT code, HSE06 single point with band energies, 2 runs (8 atoms, 75 k-points): 90 s (bands at 4 k-points) and 1.7 min (bands at 3 k-points) on 16 vCPUs (AMD EPYC).", "Our DFT code, HSE06 single point (8 atoms, 75 k-points): 66 s on 16 vCPUs (AMD EPYC).", "Our DFT code, r²SCAN DFPT permittivity and Born charges with their ground state (8 atoms, 45 k-points): 14 min on 4 vCPUs (AMD EPYC).", "Our DFT code, r²SCAN DFPT Γ-point phonons with their ground state (8 atoms, 45 k-points): 14 min on 16 vCPUs (AMD EPYC).", "pydefect, finite-size charge corrections, 12 runs: 2 to 3 s each on 4 vCPUs, summing to 27 s.", "Our DFT code, HSE06 single point of the perfect supercell for the step to the valence-band top (48 atoms, 1 k-point): 20 s on 16 vCPUs (Intel Xeon).", "Our DFT code, HSE06 single point with band edges for the step to the valence-band top (8 atoms, 125 k-points): 16 s on 16 vCPUs (Intel Xeon).", "Its runs, timed or not, include those on the perfect crystal, and the semilocal search for the defect's structures."]}}